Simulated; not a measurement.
{"formula": "Ba(OH)Br", "space_group": "Pnma", "property": "point defect", "of": {"defect": "O vacancy"}, "method": {"name": "HSE06 supercell at one k-point, with the atoms held where r²SCAN left them after a search in PBEsol, and corrected for its size", "program": "VASP 6.6.1, with our DFT code for the band gap and the permittivities, and pydefect 0.10.1 for the correction", "known_error": "Seven anion vacancies' levels were 0.5 eV from measured ones on average."}, "notes": ["Charges from +2 to 0 were calculated, in a supercell of 64 atoms whose images lie 11.6 Å apart. There, at one mean-value k-point, away from Γ, VASP relaxed nine defect structures with PBEsol, and then, with r²SCAN, the best at each charge that the defect held. A relaxation stops, often at its first step in the second functional, once it is predicted to gain under 4 meV more in the first or 8 meV in the second, and that gain is counted. One that runs out of steps may have up to 50 meV left. The size correction (after Kumagai and Oba) uses a static permittivity of 7.3 to 12.3 by axis.", "Only the nearest neighbours are listed, so longer bonds may be left out.", "The remaining notes are on the crystal's structure and ground state.", "The gap in r²SCAN is typically 20 to 30% too narrow, by our tests."], "caution": "Some of these results are doubtful; see the notes after them.", "structure": {"cell": {"a": 7.606, "b": 4.391, "c": 10.523}, "sites": [["Ba", "4c", 0.1966, 0.25, 0.0919], ["O", "4c", 0.3612, 0.25, 0.4624], ["H", "4c", 0.2645, 0.25, 0.4032], ["Br", "4c", 0.4654, 0.25, 0.8227]], "relaxed_in": "r²SCAN", "starting_structure": "a calculated one from the Materials Project"}, "values": {"host_band_gap_eV": 5.75, "stable_charges": [2, 0], "further_charges_may_be_stable": true, "transition_levels": [{"charges": "+2/0", "above_valence_band_eV": 2.27, "below_conduction_band_eV": 3.48}]}, "ground_state": {"method": "r²SCAN", "program": "our DFT code", "energy_above_hull_meV_per_atom": 0, "magnetic_order": "none"}, "notes_on_the_results": {"notes": ["VASP then ran HSE06 on three of the defect's structures and on the perfect cell, with the atoms held. Those are the states that were stable in r²SCAN or might become so, and the hybrid hasn't tested any other charge. The valence-band top is the perfect cell's highest level, moved by r²SCAN's step from its k-point to the true top, and the gap of 5.7 eV is HSE06's by our DFT code.", "As the Fermi level rises through the gap, the defect's charge goes from +2 to 0. (+2/0) lies 2.27 eV above the valence-band top and 3.48 eV below the conduction-band bottom. It takes more than one electron at once (negative U), and there the charge +1 lies 0.81 eV higher. No negative state was found to be stable in the gap.", "Counting from the valence-band top, the study from r²SCAN's energies, in the same gap, has (+2/0) at 2.18 eV.", "At a charge of +2, one H atom nearby moves 1.7 Å away from the site, and then has 2 Br at 1.71 Å. At a charge of 0, its nearest H (at first 0.96 Å away) moves about 0.75 Å inwards.", "No run was made at a negative charge, since the search stops where PBEsol shows no level of the defect's own for more electrons, so such a state isn't ruled out.", "The study in r²SCAN has these doubts, which the hybrid hasn't tested. With the Fermi level at the valence-band top, Br on O's site and a distant vacancy of Br together cost 1.1 eV less, so there this vacancy may turn into such a pair.", "HSE06 often makes so wide a gap too narrow, by a few tenths of an eV or, in the widest, by over 2 eV, so levels may lie further from one edge or both than is given, and one just inside the true gap may be missed."]}, "run_times": {"this_property": ["Our DFT code, r²SCAN single point (16 atoms, 36 k-points): 8 s on 4 vCPUs (AMD EPYC).", "Our DFT code, HSE06 single point (16 atoms, 20 k-points): 41 s on 16 vCPUs (AMD EPYC).", "Our DFT code, r²SCAN single point with band energies (16 atoms, 72 k-points, bands at 4 k-points): 14 s on 4 vCPUs (AMD EPYC).", "Our DFT code, r²SCAN DFPT Γ-point phonons, permittivity and Born charges with their ground state (16 atoms, 36 k-points, further k-points of its own for the field's response): 35 s on 16 vCPUs (AMD EPYC).", "pydefect, finite-size charge corrections, 10 runs: 2 to 4 s each on 4 vCPUs, summing to 26 s.", "Its runs, timed or not, include those on the perfect crystal, and the semilocal search for the defect's structures."]}}